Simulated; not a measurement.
{"property": "binding of a point defect to a dislocation", "host": "SiC", "host_structure": "4H", "dislocation": "basal 90° Shockley partial", "burgers_vector": "1/3⟨1-100⟩, 1.78 Å long", "line": "⟨11-20⟩", "glide_plane": "(0001)", "core": "C core", "form": "glide set, with the single-period reconstruction, which in r²SCAN lies 0.08 eV/Å above the lowest form found", "defect": "interstitial Li", "series": ["Interstitials at the basal 90° Shockley partial (C core; single period) in 4H-SiC, by defect", "Interstitial Li at the dislocations of 4H-SiC, by dislocation"], "definition": "The defect's energy in the perfect crystal less that at its best place found at the core, each over the same cell without it, so that a positive value means attraction. The defect is defined by the atoms added and removed, and may take any shape. The main value has the Fermi level at the middle of each method's own gap, and on each side the charge that HSE06 makes stable there, among those found. The cores' own bands keep their filling.", "cell": "A periodic cell of 896 atoms, 12.3 Å long along the line, has two straight dislocations of opposite sign, joined by a ribbon of single Shockley stacking fault. Each lies 19 Å from the nearest other, and the cell was strained to cancel its mean stress, except along the line. The two cores are chemically unlike. One dislocation takes the defect.", "method": "Plane-wave PAW DFT in our DFT code, at 0 K, with no vibrations or spin–orbit coupling. Every run has a cutoff of 330 eV (the middle of its fade, and below the program's default for many elements) and Gaussian smearing of 0.01 eV. r²SCAN relaxed the structures, at its own lattice. The values in HSE06 and a dielectric-dependent r²SCAN hybrid (15.1% exact exchange, which is 1/ε∞ in r²SCAN) are single points on those. Each supercell's energy follows our DFT code's search for lower electronic states, magnetic ones included. The reference is a perfect supercell of 896 atoms with the same length along the line. Forces are under 0.02 eV/Å, at the k-point (¼, ¼, ¼). Charged cells have Kumagai and Oba's correction, with r²SCAN's static permittivity (a mean of 10.0), and the two cells are aligned by the potential at the atoms farthest from the cores. A charge counts only where our own test finds its carriers bound to the defect, and not spread through the cell or along a core. A carrier that only a hybrid's own relaxation would trap is missed.", "search": "At the core the learned potential PET-MAD made 96 relaxations, from unlike hollows and other places and from random leaps. At each charge of the main search another learned potential relaxed 76 starts. In 184 more in all, the interstitial had changed places with a near atom. DFT relaxed 27 structures: the lowest of those, and at other charges its own lowest and some with a bond opened. The perfect crystal was searched likewise, with 6 in DFT.", "known_errors": "This kind of calculation missed its small check against measurements. In Si, r²SCAN binds neutral O 44% and neutral B 90% more strongly than measured, and neutral Au 53% more weakly, though measurements average over sites. A weaker check of sites, mostly against images of nitride alloys, passed with 9 of 10: in eight cases in GaN, AlN and diamond (four from one experiment) r²SCAN puts the solute on the observed side of the core, as its size alone would, and in GaN it picks the dislocation that gathers more Al, but not the one that gathers more Mg. Binding energies in other hosts, and the charge levels, are unchecked. In 15 repeats, a cell with 1.8 times the atoms changed r²SCAN's binding by 0.025 eV (3%) on average, and by up to 0.08 eV (20%) for a charged dopant in GaAs. In 5, a longer line changed it by 0.016 eV (1%) on average. In 29 random cases, two searches from different seeds, one twice as wide and neither with exchanges of atoms, gave main values within 0.05 eV in 25. For a vacancy and an interstitial in SiC they differed by 0.6 and 0.7 eV (19 and 66%). In 6 cases the energy at some charge differed by over 0.1 eV, so the other charges and the levels are less sure. On 67 bindings in 14 semiconductors, r²SCAN in VASP differed by 0.024 eV (2%) on average, and at most by 0.18 eV (43%), for Cu in InP. That leaves out five in which VASP ended in another spin state, and those in which it gave no value. In 58 tests of r²SCAN, PBEsol and RPBE on small cells, these settings gave forces within 0.5% of those at 600 eV with the default cores.", "doubts": ["Some of these results are doubtful; see the notes after them."], "charge": {"at_the_core": 1, "in_the_perfect_crystal": 1}, "binding_energy_eV": {"r²SCAN": 0.85, "HSE06": 0.83, "dielectric-dependent r²SCAN hybrid": 0.85}, "agreement": "All find attraction. They span 0.02 eV, or 2% of their mean size.", "by_charge": {"+3": {"r²SCAN at the core": "changes the other dislocation's bonds, probably by passing carriers to it", "r²SCAN in the perfect crystal": "leaves holes in a band"}, "+1": {"r²SCAN at the core": "5 C + 2 Si at 1.90–2.33 Å, 0.0 μB", "r²SCAN in the perfect crystal": "4 C + 6 Si at 1.89–2.27 Å, 0.0 μB", "binding_eV": {"r²SCAN": 0.85, "HSE06": 0.83}}, "0": {"r²SCAN at the core": "4 C + 2 Si at 1.88–2.34 Å, 1.0 μB", "r²SCAN in the perfect crystal": "leaves electrons in a band"}, "−1": {"r²SCAN at the core": "4 C + 4 Si at 1.98–2.35 Å, 0.0 μB", "r²SCAN in the perfect crystal": "leaves electrons in a band"}, "−3": {"r²SCAN at the core": "changes the other dislocation's bonds, probably by passing carriers to it", "r²SCAN in the perfect crystal": "not calculated"}}, "charge_levels": {"about": "Transitions between the charges that count, in eV above the perfect crystal's valence edge, so with no shallow, hydrogen-like ones. HSE06 has only the charges that r²SCAN makes stable in or near its gap, at the core or in the crystal. The core's are given only within the window in which the clean core stays neutral, as judged by the clean array's bands and by opening a bond to trap two carriers.", "r²SCAN": {"crystal's_gap": 2.61, "in_the_perfect_crystal": "none found", "window": [0.51, 2.07], "at_the_core": {"+1/−1": 1.62}, "binding_eV_with_the_Fermi_level_at_the_window's_ends": [0.85, 1.75]}, "HSE06": {"crystal's_gap": 3.14, "in_the_perfect_crystal": "none found", "window": [0.51, 2.61], "at_the_core": {"+1/−1": 2.1}, "binding_eV_with_the_Fermi_level_at_the_window's_ends": [0.83, 1.85]}}, "by_place": {"about": "r²SCAN's binding at each unlike place that it relaxed, with the charge +1 there and in the perfect crystal.", "columns": ["x from the core's middle (Å)", "y", "the clean site's volume (% over the crystal's)", "nearest atoms", "binding (eV)"], "rows": [[-3.1, 1.7, 3.0, "5 C + 2 Si at 1.90–2.33 Å", 0.85], [-0.5, 1.7, 3.3, "5 C + 3 Si at 1.94–2.39 Å", 0.67], [-0.4, 1.7, 3.3, "5 C + 3 Si at 1.95–2.41 Å", 0.65], [1.3, 4.4, 4.0, "4 C + 6 Si at 1.90–2.32 Å", 0.26], [2.4, -0.4, -2.1, "4 C + 4 Si at 1.95–2.43 Å", 0.25], [2.3, 1.7, 3.6, "5 C + 2 Si at 1.87–2.33 Å", 0.22], [2.6, -0.6, -2.3, "4 C + 4 Si at 1.84–2.27 Å", -0.15], [2.4, 1.8, 3.6, "3 C + 4 Si at 1.90–2.30 Å", -0.15]]}, "structures_in_r²SCAN": {"about": "Of the main states. Atoms are given in Å from the guest, with z along the line, and at the core y normal to (0001). The crystal's nearest neighbours are 1.89 Å apart. An interstitial's clean site is the six nearest atoms of the clean cell. A Löwdin charge depends on its basis, and suits only a comparison of the two places.", "clean_core": {"period_ang": 3.08, "in_6.16_ang_of_line": {"rings_of_3_4_5_or_7_atoms": {"5": 2, "7": 6}, "atoms_without_their_four_usual_neighbours": {"C bonded to 1 C and 3 Si": 4}}, "shortest_and_longest_bonds_ang": {"Si–C": [1.82, 1.99], "C–C": [1.72, 1.72]}, "least_and_greatest_bond_angle_deg": [96, 134]}, "at_the_core": {"ang_from_the_core's_middle": 3.5, "side": "away from the extra half-plane (stretched)", "clean_site's_Voronoi_volume_percent_over_the_crystal's": 3.0, "electron's_potential_energy_at_the_clean_site_over_the_far_atoms'_eV": -0.13, "nearest_atoms": "5 C + 2 Si at 1.90–2.33 Å", "host_atoms_that_moved_over_0.3_bonds": 2, "Lowdin_charge_e": 0.78, "moment_added_to_the_cell_muB": 0.0, "charge_correction_eV": 0.07, "atoms": ["Li 0.00 0.00 0.00", "C -0.46 -1.84 0.14", "C 1.78 0.84 -0.12", "C -1.12 0.85 1.46", "C -1.06 0.83 -1.57", "Si 0.79 1.53 1.49", "C 1.08 -1.82 0.92", "Si -1.24 -1.10 -1.64", "Si 0.82 1.49 -1.67", "Si -1.48 -1.08 1.54", "Si -2.03 1.53 -0.07", "Si 2.29 -1.10 -0.29", "Si 1.09 -1.07 2.74"]}, "in_the_perfect_crystal": {"nearest_atoms": "4 C + 6 Si at 1.89–2.27 Å", "host_atoms_that_moved_over_0.3_bonds": 0, "Lowdin_charge_e": 0.79, "moment_added_to_the_cell_muB": 0.0, "charge_correction_eV": 0.07, "atoms": ["Li 0.00 0.00 0.00", "C -0.89 0.63 1.54", "C 0.00 -1.89 0.00", "C -0.89 0.63 -1.54", "C 1.78 0.63 0.00", "Si 0.92 1.31 1.60", "Si 0.92 1.31 -1.60", "Si -0.92 -1.31 1.60", "Si -0.92 -1.31 -1.60", "Si -1.85 1.31 0.00", "Si 1.85 -1.31 0.00"]}}, "notes_on_the_results": {"doubts": ["With the guest taken out again, with or without one displaced atom put back on its site, the dislocation relaxed up to 0.37 eV below the clean cell in r²SCAN. In every method such a fall is taken off the binding of each state whose core has changed in that way, which for the main one is 0.35 eV in r²SCAN, 0.37 eV in HSE06 and 0.37 eV in the dielectric-dependent r²SCAN hybrid. A state that is only about halfway there is unsure by the whole fall, and a level includes any difference between its two charges' falls."]}, "run_times": ["r²SCAN relaxation of the host alone in the dipole's cell, with a search for lower electronic states, in our DFT code (896 atoms): 529 s on 32 vCPUs (AMD EPYC).", "a search of a defect's sites and shapes, with the learned potential PET-MAD, 2 runs (896 atoms): 390 to 393 s each on 16 vCPUs (AMD EPYC, Intel Xeon).", "r²SCAN relaxation of the defect in the dipole's cell, with a search for lower electronic states, in our DFT code, 27 runs (897 atoms): 32 to 259 s each on one H100.", "relaxations with a learned potential, and not DFT, 13 runs (897 atoms): 10 to 42 s each on one shared H100.", "r²SCAN relaxation of the host after the guest has left, in the dipole's cell, with a search for lower electronic states, in our DFT code, 7 runs (896 atoms): 32 to 39 s each on one H100.", "HSE06 single point of the defect in the dipole's cell, with a search for lower electronic states, in our DFT code, 2 runs (897 atoms): 61 to 62 s each on one H100.", "HSE06 single point of the host alone in the dipole's cell, with a search for lower electronic states, in our DFT code (896 atoms): 61 s on one H200.", "HSE06 single point of the host after the guest has left, in the dipole's cell, with a search for lower electronic states, in our DFT code, 2 runs (896 atoms): 60 s each on one H100.", "r²SCAN relaxation of carriers that the clean core traps, in the dipole's cell, with a search for lower electronic states, in our DFT code, 2 runs (896 atoms): 3,020 to 3,118 s each on 32 vCPUs (AMD EPYC).", "dielectric-dependent r²SCAN hybrid single point of the defect in the dipole's cell, with a search for lower electronic states, in our DFT code (897 atoms): 86 s on one H100.", "dielectric-dependent r²SCAN hybrid single point of the host alone in the dipole's cell, with a search for lower electronic states, in our DFT code (896 atoms): 83 s on one H100.", "dielectric-dependent r²SCAN hybrid single point of the host after the guest has left, in the dipole's cell, with a search for lower electronic states, in our DFT code (896 atoms): 84 s on one H100.", "r²SCAN relaxation of the host alone in the perfect supercell, with a search for lower electronic states, in our DFT code (896 atoms): 455 s on 32 vCPUs (AMD EPYC).", "r²SCAN relaxation of the defect in the perfect supercell, with a search for lower electronic states, in our DFT code, 6 runs (897 atoms): 31 to 66 s each on one H100.", "HSE06 single point of the defect in the perfect supercell, with a search for lower electronic states, in our DFT code (897 atoms): 63 s on one H100.", "HSE06 single point of the host alone in the perfect supercell, with a search for lower electronic states, in our DFT code (896 atoms): 61 s on one H200.", "dielectric-dependent r²SCAN hybrid single point of the defect in the perfect supercell, with a search for lower electronic states, in our DFT code (897 atoms): 86 s on one H100.", "dielectric-dependent r²SCAN hybrid single point of the host alone in the perfect supercell, with a search for lower electronic states, in our DFT code (896 atoms): 88 s on one H100."]}